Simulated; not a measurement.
{"formula": "CaLaY2As4", "space_group": "P2/m", "property": "plasma frequency and Fermi velocity", "method": {"name": "r²SCAN+rVV10", "program": "The DFT code and BoltzTraP2 26.3.1", "known_error": "In our tests on 28 metals, its plasma frequencies missed the measured ones by 13% in the median and were mostly too high, most of all in the magnets Fe and FeSn, at 1.7 and 2.6 times the measured."}, "notes": ["BoltzTraP2 interpolated the bands from 275 irreducible k-points. The sums over the Fermi surface are at 300 K, without spin–orbit coupling. The plasma frequency is Drude's, unscreened. All electrons are taken to have one mean free path λ, which isn't calculated. Correlations that make electrons heavier are left out."], "structure": {"cell": {"a": 7.222, "b": 4.197, "c": 7.337, "beta": 109.31}, "sites": [["Ca", "1a", 0, 0, 0], ["La", "1e", 0.5, 0.5, 0], ["Y", "1f", 0, 0.5, 0.5], ["Y", "1g", 0.5, 0, 0.5], ["As", "2m", 0.2437, 0, 0.7362], ["As", "2n", 0.2532, 0.5, 0.263]], "relaxed_in": "r²SCAN+rVV10", "starting_structure": "a calculated one from the Alexandria database"}, "values": {"plasma_frequency_eV": 2.77, "rms_fermi_velocity_1e5_m_per_s": 4.01, "resistivity_times_mean_free_path_1e-16_ohm_m2": 28.0, "lowest_plasma_frequency_eV": 2.54, "highest_plasma_frequency_eV": 2.91, "resistivity_times_mean_free_path_along_best_axis_1e-16_ohm_m2": 25.6, "resistivity_times_mean_free_path_along_worst_axis_1e-16_ohm_m2": 31.2}, "ground_state": {"method": "r²SCAN+rVV10", "program": "dft", "energy_above_hull_meV_per_atom": 72, "magnetic_order": "none"}, "notes_on_the_results": {"notes": ["The plasma frequency is 2.91 eV at 10° from a, 2.84 along b and 2.54 at 10° from the normal to the ab plane, with a root mean square of 2.77. On their own k-mesh, these sums have 0.48 states per eV and atom at the Fermi level.", "The resistivity times λ is 25.6 × 10⁻¹⁶ Ω m² at 12° from a, 27.6 along b and 31.2 at 12° from the normal to the ab plane, with a harmonic mean of 28.0."]}, "run_times": {"this_property": ["r²SCAN+rVV10 single point with band energies, 3 runs (8 atoms, 240 k-points): from 13 s (bands at 275 k-points) to 19 s (bands at 104 k-points) on 16 vCPUs (AMD EPYC), summing to 47 s.", "BoltzTraP2, band interpolation and Boltzmann transport, 2 runs (8 atoms, 5 bands): 4 s (104 irreducible k-points) and 5 s (275 irreducible k-points) on 4 vCPUs (AMD EPYC).", "Together these used 13 vCPU-minutes."]}}